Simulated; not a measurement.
{"formula": "TaRuPt2", "space_group": "P4/mmm", "property": "orbital make-up of the electronic states", "method": {"name": "r²SCAN, with Löwdin's projections of the states", "program": "our DFT code", "known_error": "In our tests on 61 crystals, our DFT code and VASP agreed within 0.05 eV on a centre and 1 point on a share nine times in ten, but another choice of orbitals often changes a share by 10 to 60% of itself, and typically moves a centre by 0.1 eV, or by 0.3 for an early metal's d and 0.7 for a metal's p."}, "notes": ["Our DFT code projects the states on free atoms' orbitals, made orthogonal by Löwdin's method, and our own script averages over energy, so counts and shares are approximate.", "A shell's centre is the mean energy of the middle 80% of its filled states, over all its element's atoms, and its marks are the means around their 10% and 90% points. Its count includes its share of the bonds, so a formally empty shell has one too.", "Energies are from the Fermi level, and states are counted down to −12 eV, or −17 for Ta 5d. A shell may have gaps between its marks, so its centre is a mean and needn't be a level. Weight in a distant band can pull a mark far out, and the centre too.", "Densities of states are of both spins, and are converged to about 5%, except beside narrow peaks and in dips. Those at the Fermi level are averaged over about 0.1 eV, so beside a steep edge they take in its tail.", "The rest of the states lies in shells that aren't named, such as most elements' outer s, or in no orbital, as between the atoms. Most metals' empty p shells aren't projected on, so their neighbours' counts and shares take in part of that weight.", "These states are calculated without spin–orbit coupling, which would split Pt 5d and Ta 5d."], "values": {"filled_shells": {"Ta 5d": {"electrons_per_atom": 3.8, "centre_eV": -3.84, "lower_mark_eV": -6.7, "upper_mark_eV": -1.4}, "Ru 4d": {"electrons_per_atom": 7.4, "centre_eV": -2.74, "lower_mark_eV": -6.0, "upper_mark_eV": -0.7}, "Pt 5d": {"electrons_per_atom": 8.8, "centre_eV": -4.43, "lower_mark_eV": -6.5, "upper_mark_eV": -1.8}}, "states_at_the_fermi_level_per_eV_per_atom": 0.64, "mean_states_per_eV_per_atom_in_ranges_from_the_fermi_level": {"−1.5 to 0 eV": 0.65, "−0.3 to 0 eV": 0.55, "0 to 0.3 eV": 0.58, "0 to 1.5 eV": 0.74}, "shares_at_the_fermi_level_percent": {"Pt 5d": 48, "Ru 4d": 40, "Ta 5d": 9, "the rest": 4}, "states_at_the_fermi_level_per_eV_per_atom_of_its_element": {"Ta 5d": 0.22, "Ru 4d": 1.02, "Pt 5d": 0.61}}, "structure": {"cell": {"a": 3.863, "c": 4.049}, "sites": [["Ta", "1a", 0, 0, 0], ["Ru", "1c", 0.5, 0.5, 0], ["Pt", "2e", 0, 0.5, 0.5]], "relaxed_in": "r²SCAN", "starting_structure": "a calculated one from the Alexandria database"}, "ground_state": {"method": "r²SCAN", "program": "our DFT code", "energy_above_hull_meV_per_atom": 14, "magnetic_order": "none"}, "notes_on_the_results": {"notes": ["Within 1.5 eV of the Fermi level the density of states, per eV and atom and averaged over about 0.1 eV, is highest (1.46) at +1.30 eV. Within 1.5 eV of the Fermi level it is lowest (0.17) at +0.55 eV."]}, "run_times": {"this_property": ["Our DFT code, r²SCAN single point with density of states (4 atoms, 9×9×9 k-mesh, 4,624-point k-mesh for the density of states): 22 s on 4 vCPUs (AMD EPYC)."]}}